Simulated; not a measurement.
{"formula": "CeAgH2Br8", "space_group": "P-1", "property": "refractive index and optical absorption", "method": {"name": "r²SCAN+rVV10 by independent particles, moved to HSE06's gap, without excitons, local fields, phonons or spin–orbit coupling", "program": "dft", "known_error": "We have no test on magnets, and in our tests on 54 other crystals with direct gaps over 1.2 eV, it missed the refractive index measured below the gap by 3% on average."}, "notes": ["The onsets share the error of HSE06's gap. We have no test on such magnets, and in our tests on 44 magnetic insulators of 3d metals HSE06 missed the measured gap by 0.7 eV on average.", "The remaining notes are on the crystal's structure and ground state.", "r²SCAN leaves the 4f electron of trivalent Ce at the Fermi level, which can make an insulator a metal. A partly filled 4f shell has several states in r²SCAN, and a calculation can end in one that is up to 0.1 eV per atom above the lowest.", "r²SCAN+rVV10 can choose the wrong magnetic order, or give one to a crystal that really has none."], "caution": "Some of these results are doubtful; see the notes after them.", "structure": {"cell": {"a": 6.776, "b": 7.582, "c": 7.009, "alpha": 89.92, "beta": 96.46, "gamma": 106.8}, "sites": [["Ag", "1a", 0, 0, 0], ["Ce", "1c", 0, 0.5, 0], ["H", "2i", 0.2659, 0.8817, 0.3832], ["Br", "2i", 0.2509, 0.8313, 0.8712], ["Br", "2i", 0.2402, 0.5621, 0.3493], ["Br", "2i", 0.2514, 0.2993, 0.8704], ["Br", "2i", 0.2677, 0.0735, 0.3849]], "relaxed_in": "r²SCAN+rVV10", "starting_structure": "a calculated one from the Alexandria database"}, "values": {"refractive_index_at_long_wavelengths": 2.49, "electronic_permittivity": 6.22, "refractive_index_at_589_nm": 2.13, "refractive_index_at_589_nm_by_polarisation": {"at 5° from b": 1.84, "at 23° from a": 2.25, "nearly perpendicular to the ab plane": 2.29}, "birefringence_at_long_wavelengths": 0.992, "birefringence_at_589_nm": 0.453, "abbe_number": null, "onset_of_direct_absorption_at_1_per_μm_eV": 1.16, "onset_above_band_gap_eV": 0.02, "onset_of_direct_absorption_at_10_per_μm_eV": 1.16, "direct_absorption_at_589_nm_per_μm": 8.2, "efficiency_of_an_ideal_solar_cell_0.5_μm_thick_by_direct_absorption_percent": 32.3}, "ground_state": {"method": "r²SCAN+rVV10", "program": "dft", "energy_above_hull_meV_per_atom": 30, "magnetic_order": "antiferromagnetic"}, "notes_on_the_results": {"notes": ["Every transition is moved up by 0.76 eV, which makes the least direct gap 1.16 eV, as in HSE06. The band gap in HSE06 is 1.14 eV, and without phonons nothing is absorbed between the two.", "The transition across r²SCAN+rVV10's least direct gap is weak: its Kane energy 2|p|²/m is 0.19 eV, as a mean over polarisations. No transition at that point up to 3.0 eV higher has a mean Kane energy of 1 eV. But absorption is strong just above that gap, so the transition across the least direct gap doesn't describe the edge.", "Some polarisation reaches 1 per μm at 1.16 eV, and at 1.61 eV all of them do, a spread of 0.45 eV. The first polarisation lies along b and the last at 32° from c, 85° apart.", "Up to 8 eV, the mean ε₂, smoothed by 0.1 eV, has 6 peaks, of which the lowest in energy and the most prominent are 2.2 at 1.7 eV, 3.1 at 2.4 eV, 2.4 at 4.3 eV and 3.2 at 6.2 eV.", "Light of 589 nm lies above the direct gap, so the index there is the real part of a complex one, which we haven't tested and which can change fast with the wavelength. The mean index rises by 0.1087 from 656 to 486 nm, for an Abbe number of 10.5, which doesn't count, since the crystal absorbs at or near those wavelengths.", "Sunlight (AM1.5G) offers 42.9 mA/cm² above the band gap of 1.14 eV, of which a film 500 nm thick on a mirror, with no reflection at its front, absorbs 41.5. With only the radiative loss of a perfect absorber with that gap, a film's efficiency would be 32.3%. That is as uncertain as the absorption near the edge.", "The shift exceeds the gap that it corrects, so the strength of the absorption near the edge is uncertain. Where that absorption is strong, the index is uncertain too, even at long wavelengths. In a magnet one shift for all transitions is crude, and those within an ion's own shell, which colour many such crystals, are missing. Local fields would lower the index and the absorption most for light polarised perpendicular to its chains. r²SCAN+rVV10 misplaces the f levels of Ce, so the transitions from or to them are unreliable.", "The remaining notes are on the crystal's structure and ground state.", "In r²SCAN+rVV10, a gap as narrow as this crystal's is often half the real one, or less.", "Its Ce comes out tetravalent, with no moment, which is doubtful in a compound without N, O, F or Cl: in our tests Ce was trivalent in all 30 such compounds that had a gap and a measured structure, though most of their formulas ask for that. So the real crystal, if it exists, may have moments on Ce, and then a narrower gap or none, whatever the method's usual error."]}, "run_times": {"this_property": ["HSE06 single point with band energies (24 atoms, 12 k-points, bands at 12 k-points, spin-polarised): 15 min on 32 vCPUs (Intel Xeon).", "r²SCAN+rVV10 single point with independent-particle optics, 2 runs (24 atoms, 60 k-points, spin-polarised): 3.0 min (1 k-point for the optics, 55 empty bands) and 2.5 h (145 empty bands, k·p interpolation between the k-points) on 16 vCPUs (Intel Xeon).", "Together these used 48 vCPU-hours."]}}